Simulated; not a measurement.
{"material": "NiBi₂ on 4H-SiC(000-1)", "family": "contacts to silicon carbide", "design": {"semiconductor": "4H-SiC", "face": "(000-1)", "contact": "NiBi2"}, "name": "NiBi₂ on 4H-SiC(000-1)", "semiconductor": "4H-SiC", "semiconductor_face": "(000-1)", "contact": "NiBi2", "contact_structure": "relaxed from COD 4003075", "contact_space_group": "C2/m", "spin": "none, so any magnetic order is left out", "terminating_element": null, "segregated_element": null, "method": "Periodic cells of alternating semiconductor and contact, each with two interfaces and its own orientation of the contact, which takes the strain. The learned potential PET-MAD chose each cell's endings and arrangement. Our DFT code then relaxed all but the semiconductor's middle in r²SCAN (PAW, 480 eV). A barrier joins r²SCAN's Fermi level to the bulk's HSE06 band edges through the electrostatic potential in that middle, with spin–orbit coupling in the valence edge. It is the named face's, and the interface energy is the mean of that face's and the opposite one's. The interface energy is against the bulk semiconductor and the strained contact, whose strain energy is the learned potential's, at the chemical potentials given, which are in the middle of any range that is left free, and against the pure element for any added atoms. That with no reservoir has each cell at the potentials that favour it least, of those that the two crystals allow. A relaxation has settled once its forces are under 0.12 eV/Å and the next step promises under 0.03 eV, or once they are under 0.35 eV/Å and two steps have gained under 0.03 eV.", "check_against_measurements": {"summary": "This method failed its comparison with measurements on such contacts. Against 8 published barriers of cleanly laid or reacted contacts on bare 6H-SiC, it was 0.39 eV off (root mean square), and 0.18 eV too high on average. Seven more, on oxygen-covered 3C-SiC, were 0.71 eV too low. Over all 15, the difference between two contacts was 0.51 eV off, which is worse than the 0.41 eV of predicting none, and had the right sign in only 12 of 23 pairs that differ by 0.2 eV or more. Most compounds, and interface energies, are unchecked. The calculated gaps are 0.11 to 0.14 eV under the measured ones in Hara's thesis (Kyoto University). So these values are this method's, and aren't known to be a real contact's.", "properties": {}}, "notes": ["with one cell, the barrier is that of the arrangement found, and another search could give a different one", "on this polar face the barrier is rough, as the potential's slope in the semiconductor's middle is followed in a straight line to the face", "every interface is clean and at 0 K; the search lets the outer 3 to 4 Å of each crystal mix, which for a reactive metal can take up most or all of the contact, as that may be only 11 Å thick", "the search is short and can miss the lowest arrangement, and the barriers have no image lowering or band bending", "the k-mesh is shifted to leave out the zone's centre, so states at a band's very edge aren't sampled; a negative barrier means that the Fermi level lies in the band, and its size is rough", "VASP supplied the band edges' small steps from the k-mesh to the true extrema, and the spin–orbit shift", "the search could add or remove outer atoms, so the element that meets the contact needn't be the one that usually ends this face"], "electron_barrier_eV": 1.36, "hole_barrier_eV": 1.77, "hse06_band_gap_eV": 3.14, "interface_energy_J_per_m2": 1.07, "interface_energy_with_no_reservoir_J_per_m2": 1.44, "values_are": "means over the cells", "cells_without_a_result": 0, "barrier_standard_error_eV": 0.27, "barrier_standard_error_is": "from the 0.27 eV by which such a contact's cells usually scatter", "chemical_potentials_against_the_elements_eV": {"Si": -0.36, "C": -0.36, "Ni": 0.02, "Bi": 0.02}, "cells": [{"contact_face": "(100)", "contact_strains_percent": [1.0, -4.2], "area_angstrom2": 65.5, "formula": "C72Bi24Ni20Si80", "electron_barrier_eV": 1.36, "hole_barrier_eV": 1.77, "interface_energy_J_per_m2": 1.07, "rough_electron_barrier_at_the_opposite_face_eV": 1.39, "k_mesh": [6, 2, 1], "largest_force_eV_per_angstrom": 0.098, "relaxation_settled": true, "thickest_mixed_layer_angstrom": 0.0, "contact_atoms": 44, "contact_atoms_over_3.6_angstrom_from_the_semiconductors": 23, "structure_from_the_learned_potential": {"lattice_angstrom": [[4.614, 2.664, 0.0], [-6.152, 10.655, 0.0], [-1.088, -3.089, 39.805]], "species": ["Bi", "Bi", "Bi", "Bi", "Bi", "Bi", "Ni", "Ni", "Ni", "Ni", "Ni", "Ni", "Si", "Si", "Si", "Si", "Si", "Si", "Si", "Si", "C", "C", "C", "C", "C", "C", "C", "C", "Si", "Si", "Si", "Si", "Si", "Si", "Si", "Si", "C", "C", "C", "C", "C", "C", "C", "C", "Si", "Si", "Si", "Si", "Si", "Si", "Si", "Si", "C", "C", "C", "C", "C", "C", "C", "C", "Si", "Si", "Si", "Si", "Si", "Si", "Si", "Si", "C", "C", "C", "C", "C", "C", "C", "C", "Si", "Si", "Si", "Si", "Si", "Si", "Si", "Si", "C", "C", "C", "C", "C", "C", "C", "C", "Si", "Si", "Si", "Si", "Si", "Si", "Si", "Si", "C", "C", "C", "C", "C", "C", "C", "C", "Si", "Si", "Si", "Si", "Si", "Si", "Si", "Si", "C", "C", "C", "C", "C", "C", "C", "C", "Si", "Si", "Si", "Si", "Si", "Si", "Si", "Si", "C", "C", "C", "C", "C", "C", "C", "C", "Si", "Si", "Si", "Si", "Si", "Si", "Si", "Si", "C", "C", "C", "C", "C", "C", "C", "C", "Si", "Si", "Si", "Si", "Si", "Si", "Si", "Si", "Ni", "Ni", "Ni", "Ni", "Ni", "Ni", "Ni", "Ni", "Bi", "Bi", "Bi", "Bi", "Bi", "Bi", "Bi", "Bi", "Bi", "Bi", "Bi", "Bi", "Ni", "Ni", "Ni", "Ni", "Ni", "Ni", "Bi", "Bi", "Bi", "Bi", "Bi", "Bi"], "cartesian_positions_angstrom": [[-0.697, 1.193, -14.612], [-2.622, 4.923, -14.272], [0.769, 4.398, -13.522], [-1.256, 7.925, -13.118], [-4.488, 8.139, -13.111], [-3.238, 11.31, -13.017], [-1.446, 3.061, -12.807], [-5.759, 10.33, -12.761], [0.714, 2.028, -12.423], [2.94, 3.401, -11.999], [1.051, 6.558, -11.988], [-1.523, 5.545, -11.971], [-1.512, 2.688, -10.512], [-6.101, 10.66, -10.472], [-4.6, 8.022, -10.399], [-1.518, 8.012, -10.394], [-3.058, 10.696, -10.359], [1.511, 2.633, -10.368], [-0.002, 5.291, -10.332], [1.502, 8.009, -10.33], [3.089, 3.56, -9.811], [-3.058, 8.898, -9.787], [1.542, 6.203, -9.781], [-1.551, 6.232, -9.769], [-1.513, 11.557, -9.759], [-0.006, 8.915, -9.754], [-0.002, 3.54, -9.74], [-4.599, 11.535, -9.716], [3.078, 3.553, -7.909], [-3.071, 8.891, -7.872], [-1.532, 11.557, -7.87], [1.535, 6.21, -7.876], [-0.004, 3.543, -7.862], [-0.006, 8.894, -7.858], [-1.542, 6.214, -7.86], [-4.612, 11.542, -7.849], [1.54, 4.437, -7.266], [-0.002, 7.107, -7.263], [-3.075, 7.111, -7.257], [3.079, 1.787, -7.255], [-1.545, 4.44, -7.257], [-1.54, 9.778, -7.248], [-0.008, 1.772, -7.251], [-4.607, 9.766, -7.241], [-3.074, 12.437, -5.356], [-0.004, 1.775, -5.354], [-1.539, 9.772, -5.35], [-4.611, 9.767, -5.348], [0.002, 7.105, -5.355], [-3.074, 7.107, -5.351], [1.541, 4.439, -5.36], [-1.539, 4.44, -5.353], [-1.538, 11.546, -4.722], [1.539, 0.89, -4.726], [0.001, 8.881, -4.727], [-3.073, 8.88, -4.721], [1.537, 6.215, -4.726], [-1.537, 6.217, -4.726], [3.074, 3.554, -4.721], [0.0, 3.554, -4.728], [-1.538, 11.543, -2.832], [1.538, 0.888, -2.832], [0.0, 8.879, -2.832], [-3.076, 8.879, -2.832], [1.538, 6.215, -2.832], [-1.538, 6.215, -2.832], [3.076, 3.552, -2.832], [0.0, 3.552, -2.832], [0.0, 10.655, -2.209], [-3.076, 10.655, -2.209], [-3.076, 5.327, -2.209], [-1.538, 7.991, -2.209], [-1.538, 2.664, -2.209], [0.0, 5.327, -2.209], [0.0, 0.0, -2.209], [1.538, 2.664, -2.209], [0.0, 10.655, -0.315], [-3.076, 10.655, -0.315], [-3.076, 5.327, -0.315], [-1.538, 7.991, -0.315], [-1.538, 2.664, -0.315], [0.0, 5.327, -0.315], [0.0, 0.0, -0.315], [1.538, 2.664, -0.315], [-1.538, 11.543, 0.315], [1.538, 0.888, 0.315], [0.0, 8.879, 0.315], [-3.076, 8.879, 0.315], [1.538, 6.215, 0.315], [-1.538, 6.215, 0.315], [3.076, 3.552, 0.315], [0.0, 3.552, 0.315], [-1.538, 11.543, 2.203], [1.538, 0.888, 2.203], [0.0, 8.879, 2.203], [-3.076, 8.879, 2.203], [1.538, 6.215, 2.203], [-1.538, 6.215, 2.203], [3.076, 3.552, 2.203], [0.0, 3.552, 2.203], [-3.076, 12.431, 2.826], [0.0, 1.776, 2.826], [-1.538, 9.767, 2.826], [-4.614, 9.767, 2.826], [0.0, 7.103, 2.826], [-3.076, 7.103, 2.826], [1.538, 4.44, 2.826], [-1.538, 4.44, 2.826], [-3.079, 12.433, 4.724], [-0.002, 1.775, 4.725], [-1.536, 9.77, 4.716], [-4.614, 9.77, 4.717], [0.001, 7.1, 4.718], [-3.074, 7.103, 4.715], [1.537, 4.435, 4.726], [-1.538, 4.436, 4.722], [-1.538, 11.549, 5.35], [1.533, 0.889, 5.36], [0.002, 8.877, 5.342], [-3.076, 8.881, 5.341], [1.537, 6.21, 5.358], [-1.537, 6.211, 5.35], [3.076, 3.551, 5.37], [-0.002, 3.548, 5.364], [-3.078, 8.877, 7.22], [-0.0, 8.873, 7.222], [-1.535, 11.547, 7.233], [-1.539, 6.209, 7.235], [1.534, 6.211, 7.246], [1.536, 0.889, 7.249], [-0.001, 3.546, 7.253], [3.08, 3.548, 7.264], [-3.071, 10.656, 7.841], [-1.542, 7.99, 7.841], [-0.003, 10.648, 7.842], [-3.077, 5.324, 7.864], [-0.003, 5.317, 7.876], [3.07, 5.327, 7.891], [1.54, 2.663, 7.892], [-6.145, 10.651, 7.909], [-3.062, 10.648, 9.717], [-1.552, 7.999, 9.724], [-0.001, 10.637, 9.726], [1.531, 7.994, 9.756], [-0.008, 5.322, 9.771], [1.551, 2.658, 9.788], [3.058, 5.335, 9.788], [-6.125, 10.644, 9.824], [-3.1, 8.874, 10.329], [-1.543, 6.233, 10.359], [-0.013, 8.872, 10.359], [1.51, 6.223, 10.408], [-4.562, 11.547, 10.411], [-1.522, 11.501, 10.406], [-0.0, 3.531, 10.421], [3.084, 3.562, 10.428], [-3.306, 9.146, 12.189], [-1.346, 6.475, 12.221], [-0.014, 8.688, 12.249], [1.197, 6.4, 12.298], [-4.255, 11.389, 12.297], [-0.042, 3.352, 12.304], [-1.559, 11.216, 12.299], [3.121, 3.687, 12.307], [-2.835, 5.571, 13.544], [-1.812, 8.252, 13.552], [-2.763, 12.535, 13.581], [-4.482, 7.809, 13.584], [-0.259, 5.124, 13.611], [2.782, 5.646, 13.616], [0.254, 1.422, 13.64], [1.558, 3.517, 13.85], [-4.728, 10.19, 15.128], [1.065, 6.518, 15.561], [-2.834, 6.978, 15.78], [-1.398, 9.951, 15.809], [-0.322, 3.409, 15.853], [3.156, 3.107, 15.98], [-3.297, 9.033, 18.918], [0.864, 1.882, 18.951], [-1.198, 5.471, 18.885], [-1.892, 12.158, 19.682], [2.206, 5.073, 19.657], [0.142, 8.609, 19.644], [-4.159, 10.847, 20.772], [-0.067, 3.767, 20.693], [-2.132, 7.298, 20.677], [-4.57, 8.235, 21.142], [-0.46, 1.153, 21.166], [-2.522, 4.711, 21.09], [-2.181, 9.573, 22.117], [1.895, 2.549, 22.111], [-0.172, 6.098, 22.113], [-5.485, 10.078, 22.969], [-1.35, 3.018, 22.93], [-3.397, 6.546, 22.928]]}, "structure_relaxed_in_r2scan": {"lattice_angstrom": [[4.614, 2.664, 0.0], [-6.152, 10.655, 0.0], [-1.088, -3.134, 39.703]], "species": ["Bi", "Bi", "Bi", "Bi", "Bi", "Bi", "Ni", "Ni", "Ni", "Ni", "Ni", "Ni", "Si", "Si", "Si", "Si", "Si", "Si", "Si", "Si", "C", "C", "C", "C", "C", "C", "C", "C", "Si", "Si", "Si", "Si", "Si", "Si", "Si", "Si", "C", "C", "C", "C", "C", "C", "C", "C", "Si", "Si", "Si", "Si", "Si", "Si", "Si", "Si", "C", "C", "C", "C", "C", "C", "C", "C", "Si", "Si", "Si", "Si", "Si", "Si", "Si", "Si", "C", "C", "C", "C", "C", "C", "C", "C", "Si", "Si", "Si", "Si", "Si", "Si", "Si", "Si", "C", "C", "C", "C", "C", "C", "C", "C", "Si", "Si", "Si", "Si", "Si", "Si", "Si", "Si", "C", "C", "C", "C", "C", "C", "C", "C", "Si", "Si", "Si", "Si", "Si", "Si", "Si", "Si", "C", "C", "C", "C", "C", "C", "C", "C", "Si", "Si", "Si", "Si", "Si", "Si", "Si", "Si", "C", "C", "C", "C", "C", "C", "C", "C", "Si", "Si", "Si", "Si", "Si", "Si", "Si", "Si", "C", "C", "C", "C", "C", "C", "C", "C", "Si", "Si", "Si", "Si", "Si", "Si", "Si", "Si", "Ni", "Ni", "Ni", "Ni", "Ni", "Ni", "Ni", "Ni", "Bi", "Bi", "Bi", "Bi", "Bi", "Bi", "Bi", "Bi", "Bi", "Bi", "Bi", "Bi", "Ni", "Ni", "Ni", "Ni", "Ni", "Ni", "Bi", "Bi", "Bi", "Bi", "Bi", "Bi"], "cartesian_positions_angstrom": [[-0.682, 1.277, -14.597], [-2.604, 4.888, -14.311], [0.751, 4.408, -13.502], [-1.265, 7.948, -13.122], [-4.482, 8.129, -13.117], [-3.226, 11.312, -12.999], [-1.466, 3.056, -12.778], [-5.773, 10.332, -12.75], [0.737, 2.022, -12.432], [2.918, 3.403, -11.996], [1.015, 6.6, -12.015], [-1.49, 5.544, -11.995], [-1.505, 2.7, -10.516], [-6.097, 10.652, -10.479], [-4.595, 8.014, -10.394], [-1.513, 8.012, -10.404], [-3.055, 10.692, -10.372], [1.494, 2.621, -10.38], [0.002, 5.291, -10.332], [1.514, 8.004, -10.338], [3.087, 3.556, -9.83], [-3.054, 8.895, -9.78], [1.548, 6.204, -9.775], [-1.541, 6.231, -9.757], [-1.51, 11.554, -9.755], [0.005, 8.909, -9.748], [0.001, 3.544, -9.728], [-4.601, 11.525, -9.712], [3.076, 3.548, -7.922], [-3.07, 8.887, -7.88], [-1.529, 11.552, -7.877], [1.532, 6.208, -7.874], [-0.006, 3.54, -7.862], [-0.002, 8.891, -7.862], [-1.544, 6.21, -7.86], [-4.614, 11.535, -7.856], [1.54, 4.433, -7.259], [-0.003, 7.103, -7.253], [-3.074, 7.108, -7.245], [3.078, 1.783, -7.254], [-1.546, 4.436, -7.246], [-1.538, 9.773, -7.242], [-0.01, 1.767, -7.248], [-4.606, 9.762, -7.233], [-3.075, 12.435, -5.36], [-0.006, 1.771, -5.356], [-1.54, 9.77, -5.352], [-4.612, 9.765, -5.349], [-0.001, 7.102, -5.354], [-3.075, 7.106, -5.351], [1.541, 4.436, -5.359], [-1.542, 4.438, -5.352], [-1.539, 11.544, -4.718], [1.538, 0.889, -4.722], [0.0, 8.879, -4.722], [-3.074, 8.879, -4.716], [1.535, 6.212, -4.722], [-1.539, 6.214, -4.72], [3.074, 3.551, -4.718], [-0.001, 3.551, -4.724], [-1.538, 11.543, -2.832], [1.538, 0.888, -2.832], [0.0, 8.879, -2.832], [-3.076, 8.879, -2.832], [1.538, 6.215, -2.832], [-1.538, 6.215, -2.832], [3.076, 3.552, -2.832], [0.0, 3.552, -2.832], [0.0, 10.655, -2.209], [-3.076, 10.655, -2.209], [-3.076, 5.327, -2.209], [-1.538, 7.991, -2.209], [-1.538, 2.664, -2.209], [0.0, 5.327, -2.209], [0.0, 0.0, -2.209], [1.538, 2.664, -2.209], [0.0, 10.655, -0.315], [-3.076, 10.655, -0.315], [-3.076, 5.327, -0.315], [-1.538, 7.991, -0.315], [-1.538, 2.664, -0.315], [0.0, 5.327, -0.315], [0.0, 0.0, -0.315], [1.538, 2.664, -0.315], [-1.538, 11.543, 0.315], [1.538, 0.888, 0.315], [0.0, 8.879, 0.315], [-3.076, 8.879, 0.315], [1.538, 6.215, 0.315], [-1.538, 6.215, 0.315], [3.076, 3.552, 0.315], [0.0, 3.552, 0.315], [-1.538, 11.543, 2.203], [1.538, 0.888, 2.203], [0.0, 8.879, 2.203], [-3.076, 8.879, 2.203], [1.538, 6.215, 2.203], [-1.538, 6.215, 2.203], [3.076, 3.552, 2.203], [0.0, 3.552, 2.203], [-3.076, 12.431, 2.826], [0.0, 1.776, 2.826], [-1.538, 9.767, 2.826], [-4.614, 9.767, 2.826], [0.0, 7.103, 2.826], [-3.076, 7.103, 2.826], [1.538, 4.44, 2.826], [-1.538, 4.44, 2.826], [-3.077, 12.431, 4.725], [-0.002, 1.774, 4.725], [-1.536, 9.768, 4.719], [-4.614, 9.769, 4.719], [0.002, 7.1, 4.72], [-3.073, 7.101, 4.717], [1.539, 4.436, 4.727], [-1.537, 4.435, 4.724], [-1.536, 11.547, 5.35], [1.534, 0.889, 5.358], [0.003, 8.877, 5.342], [-3.076, 8.879, 5.34], [1.538, 6.211, 5.355], [-1.536, 6.212, 5.348], [3.078, 3.549, 5.366], [0.001, 3.547, 5.359], [-3.076, 8.876, 7.223], [0.0, 8.876, 7.227], [-1.532, 11.547, 7.238], [-1.538, 6.21, 7.237], [1.537, 6.21, 7.247], [1.537, 0.89, 7.252], [0.001, 3.547, 7.252], [3.081, 3.55, 7.264], [-3.07, 10.656, 7.838], [-1.541, 7.992, 7.84], [0.0, 10.649, 7.844], [-3.076, 5.324, 7.858], [-0.002, 5.318, 7.87], [3.074, 5.327, 7.885], [1.542, 2.664, 7.888], [-6.144, 10.653, 7.905], [-3.063, 10.644, 9.715], [-1.549, 7.999, 9.728], [0.003, 10.638, 9.736], [1.532, 7.994, 9.755], [-0.007, 5.324, 9.769], [1.551, 2.657, 9.792], [3.062, 5.333, 9.786], [-6.126, 10.646, 9.828], [-3.095, 8.875, 10.339], [-1.542, 6.235, 10.358], [-0.009, 8.872, 10.359], [1.515, 6.221, 10.396], [-4.558, 11.544, 10.408], [-1.524, 11.502, 10.399], [-0.002, 3.532, 10.418], [3.082, 3.564, 10.432], [-3.299, 9.113, 12.208], [-1.352, 6.479, 12.219], [-0.004, 8.658, 12.241], [1.209, 6.386, 12.275], [-4.244, 11.407, 12.296], [-0.034, 3.362, 12.296], [-1.553, 11.267, 12.29], [3.126, 3.684, 12.31], [-2.823, 5.551, 13.549], [-1.788, 8.264, 13.584], [-2.756, 12.557, 13.589], [-4.512, 7.79, 13.572], [-0.241, 5.128, 13.592], [2.782, 5.655, 13.602], [0.258, 1.436, 13.62], [1.551, 3.529, 13.85], [-4.764, 10.148, 15.17], [1.053, 6.539, 15.586], [-2.875, 6.973, 15.796], [-1.392, 9.921, 15.82], [-0.366, 3.416, 15.834], [3.17, 3.09, 15.982], [-3.32, 9.04, 18.901], [0.849, 1.871, 18.924], [-1.234, 5.468, 18.859], [-1.9, 12.15, 19.71], [2.19, 5.07, 19.66], [0.108, 8.614, 19.672], [-4.182, 10.828, 20.75], [-0.115, 3.757, 20.644], [-2.171, 7.284, 20.646], [-4.541, 8.254, 21.163], [-0.424, 1.198, 21.173], [-2.494, 4.735, 21.101], [-2.186, 9.591, 22.132], [1.905, 2.565, 22.05], [-0.151, 6.095, 22.065], [-5.469, 10.115, 22.982], [-1.317, 3.054, 22.948], [-3.364, 6.562, 22.906]]}}], "notes_on_the_results": {"notes": ["the search could add or remove atoms at the chemical potentials given, as if from a reservoir, and the interface energy includes what that gained; had the two crystals been their only source, with pure elements left over, the same cells would give 1.44 J/m², or less if those elements reacted in turn"]}, "run_times": ["structure search with the learned potential PET-MAD, 4 runs (192 to 218 atoms): 789 to 1,093 s each on 16 vCPUs (AMD EPYC).", "r²SCAN relaxation in our DFT code (196 atoms): 296 s on 16 vCPUs (Intel Xeon).", "r²SCAN single point in our DFT code (196 atoms): 1,446 s on 16 vCPUs (Intel Xeon)."]}